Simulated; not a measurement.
{"formula": "C14H12Fe2N2O6", "space_group": "P2_1/c", "property": "Bader charges", "method": {"name": "r²SCAN+rVV10, with Bader's analysis of the density", "program": "our DFT code", "known_error": "In our tests on over 100 crystals, our DFT code's and VASP's mean charges of an element differed by 0.01 e in the median, and by about 0.3 e at most, in perchlorates, where our DFT code's match a calculation with all the electrons."}, "notes": ["Sites are numbered by element in the order of the structure's list, and are given only where an element's atoms differ by 0.05 e or more.", "A Bader charge is not an oxidation state: in a salt it's usually smaller, and in an alloy it also counts how the atoms share the space.", "Our own script averages the atoms' charges, and gives any maximum of the density on a bond between two like atoms of a non-metal or metalloid to those atoms.", "The remaining notes are on the crystal's structure and ground state.", "In a crystal of molecules, the gap in r²SCAN+rVV10 was typically 35 to 45% narrower than by G₀W₀ in our tests."], "values": {"mean_charges_e": {"N": -0.88, "H": 0.05, "Fe": 0.92, "C": 0.47, "O": -1.21}, "charges_of_unlike_sites_e": {"H1": 0.13, "H2": 0.02, "H3": 0.02, "H4": 0.03, "H5": 0.07, "H6": 0.04, "C1": 0.63, "C2": 0.96, "C3": 0.01, "C4": -0.15, "C5": 0.96, "C6": 1.01, "C7": -0.12}, "mean_basin_volumes_Å3": {"N": 10.7, "H": 6.7, "Fe": 9.2, "C": 10.0, "O": 19.9}}, "structure": {"cell": {"a": 6.933, "b": 13.381, "c": 10.131, "beta": 124.08}, "sites": [["N", "4e", 0.0414, 0.0479, 0.4981], ["H", "4e", 0.0511, 0.669, 0.1455], ["H", "4e", 0.1753, 0.0099, 0.2643], ["H", "4e", 0.1911, 0.0511, 0.1051], ["H", "4e", 0.2362, 0.1362, 0.252], ["H", "4e", 0.4361, 0.5916, 0.3576], ["H", "4e", 0.3874, 0.552, 0.0436], ["Fe", "4e", 0.3382, 0.0883, 0.6999], ["C", "4e", 0.1079, 0.5972, 0.1292], ["C", "4e", 0.1619, 0.1429, 0.7579], ["C", "4e", 0.2688, 0.0593, 0.2326], ["C", "4e", 0.3427, 0.5616, 0.2379], ["C", "4e", 0.4175, 0.1732, 0.6051], ["C", "4e", 0.4028, 0.6153, 0.6177], ["C", "4e", 0.4745, 0.5384, 0.1706], ["O", "4e", 0.0409, 0.1754, 0.7913], ["O", "4e", 0.2302, 0.6352, 0.5005], ["O", "4e", 0.4839, 0.226, 0.5491]], "relaxed_in": "r²SCAN+rVV10", "starting_structure": "a measured one from the Crystallography Open Database"}, "ground_state": {"method": "r²SCAN+rVV10", "program": "our DFT code", "energy_above_hull_meV_per_atom": 323, "magnetic_order": "none"}, "notes_on_the_results": {"notes": ["The basins leave out 2% of the cell, where the density is under 0.001 electrons per bohr³.", "The remaining notes are on the crystal's structure and ground state.", "Its volume ends 9% smaller and its cell's c ends 6% shorter than in the measured structure from which it began. The calculation leaves out thermal and zero-point expansion."]}, "run_times": {"this_property": ["Our DFT code, r²SCAN+rVV10 single point with Bader charges (72 atoms, 60 k-points): 57 s on 16 vCPUs (Intel Xeon)."]}}